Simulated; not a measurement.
{"formula": "NiPd4Au", "space_group": "Pmmm", "property": "electric field gradients and quadrupole couplings", "method": {"name": "r²SCAN", "program": "our DFT code", "known_error": "These runs use our DFT code's usual PAW data, as the ground state did."}, "notes": ["The gradients are for atoms at rest. Vzz is the tensor's principal value of largest size. A coupling is the size of eQVzz/h, for the isotope's tabulated quadrupole moment Q (Stone, IAEA, INDC(NDS)-0833, 2021). A site's number counts its element's sites in the structure's order.", "Spin–orbit coupling is left out, which can move the gradients at and beside Au. In our tests it moved some heavy elements' by next to nothing, and Bi's in Bi₂Se₃ by over half.", "The gradients are those of the magnetic state, whose order, uneven filling of the orbitals or slight distortion can give a site a gradient or an asymmetry that the structure's symmetry forbids. Where it makes a site's atoms differ, the largest is given. An NQR line leaves out the hyperfine field of that order, which would split it.", "The remaining notes are on the crystal's structure and ground state.", "r²SCAN can give a metal moments that are too large, or that the real one lacks, and can choose the wrong order."], "caution": "Some of these results are doubtful; see the notes after them.", "structure": {"cell": {"a": 2.772, "b": 3.861, "c": 8.325}, "sites": [["Ni", "1a", 0, 0, 0], ["Pd", "2q", 0, 0, 0.3197], ["Pd", "2t", 0.5, 0.5, 0.1564], ["Au", "1h", 0.5, 0.5, 0.5]], "relaxed_in": "r²SCAN", "starting_structure": "a calculated one from the Alexandria database"}, "values": {"sites": {"Ni": {"Vzz_1e21_V_per_m2": -2.39, "asymmetry": 0.85, "isotope": "61Ni", "quadrupole_coupling_size_MHz": 9.38, "highest_NQR_line_MHz": 5.22}, "Pd1": {"Vzz_1e21_V_per_m2": 1.4, "asymmetry": 0.31, "isotope": "105Pd", "quadrupole_coupling_size_MHz": 22.3, "highest_NQR_line_MHz": 6.58}, "Pd2": {"Vzz_1e21_V_per_m2": -0.81, "asymmetry": 0.79, "isotope": "105Pd", "quadrupole_coupling_size_MHz": 13.0, "highest_NQR_line_MHz": 3.55}, "Au": {"Vzz_1e21_V_per_m2": -2.7, "asymmetry": 0.62, "Vzz_axis": "along a (towards a neighbouring Au)", "isotope": "197Au", "quadrupole_coupling_size_MHz": 35.7, "highest_NQR_line_MHz": 19.0}}}, "ground_state": {"method": "r²SCAN", "program": "our DFT code", "energy_above_hull_meV_per_atom": 39, "magnetic_order": "ferromagnetic"}, "notes_on_the_results": {"notes": ["The gradient at Pd1 and Pd2 is what is left of large parts that cancel. In our repeats of gradients over 0.3 × 10²¹ V/m² that passed our other checks, our DFT code's and VASP's sizes differed by over a quarter at 3 of 36 sites of Pd.", "The gradient at Au is less sure than the known error says. Those of linear gold(I) were 11 to 38% too small, and those of square-planar gold(III) up to 1.9 mm/s off, most of all where the measured one is near zero.", "The gradient at Ni is less sure than the known error says. In our repeats of gradients over 0.3 × 10²¹ V/m² that passed our other checks, our DFT code's and VASP's sizes differed by over a quarter at 17 of 48 sites of Ni, against 4% of the sites of most other elements.", "At Ni, Pd1 and Pd2, a coarser mesh of k-points may change the gradient by up to a quarter, or by 0.04 × 10²¹ V/m² where it is small.", "Where the asymmetry is near 1, Vzz's sign and axis say little."]}, "run_times": {"this_property": ["Our DFT code, r²SCAN single point with electric field gradients (6 atoms, 4,200 k-points, spin-polarised): 55 s on 16 vCPUs (Intel Xeon).", "Our DFT code, r²SCAN single point with electric field gradients on a coarser k-mesh as a check (6 atoms, 2,040 k-points, spin-polarised): 4.4 min on 4 vCPUs (Intel Xeon).", "Together these used 32 vCPU-minutes."]}}